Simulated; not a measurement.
{"step": "SiBr2I2* → SiBr2I* + I*", "face": "tetragonal MoSi₂(110)", "about": "Part of a network of reactions for the thermal atomic layer deposition of MoSi2 on itself. The slab was cut from the crystal at rev-vdW-DF2's lattice (a = 3.215, c = 7.867 Å), and is 6.8 Å thick, with its lowest 50% of atoms held and Mo and Si outermost. In rev-vdW-DF2 its surface energy is 8% above that of the lowest face that was tried, (112), at chemical potentials midway between those of the film's equilibria with its two neighbouring solids. In rev-vdW-DF2's tests of this slab with Cl, CO and an adatom, a finer k-mesh than the energies' moved an energy of adsorption by up to 0.005 eV (0.2%), a wider cell (where the site was the same) by 0.007 eV (0.3%), and more held layers by 0.04 eV (2.1%), where the percentages are of those energies' mean size. The film is taken to be this form of the crystal, though it may grow in another, or be amorphous.", "method": "Plane-wave PAW DFT in our DFT code. rev-vdW-DF2 made the structures and vibrations, from starts that learned potentials proposed, and r²SCAN+rVV10, optB88-vdW and RPBE are single points on those structures. optB88-vdW is close kin to rev-vdW-DF2, so their agreement shows little, and RPBE has no dispersion, so it binds large fragments too weakly. A star marks what is adsorbed. Each fragment is alone in its cell on a clean face, where a film that grows is crowded and rough. Energies are electronic, with no zero-point energy unless they say so. The slab is Mo28Si56, with its lowest 42 atoms held, in a cell of 1.25 nm² by 25 Å, with a dipole correction. Its k-mesh is 2×2 shifted for structures and 3×3 for energies, which are extrapolated from a Gaussian smearing of 0.2 eV. Each energy had a search for lower electronic states. rev-vdW-DF2's also tested for a magnet, and the other methods have spin only where it found one. Wavenumbers are with the slab held still, so by the reduced mass the stretch of a bond to one of its atoms is too low, by up to about half where that atom is much the lighter. Reactants and products are each at their lowest found, and apart, from runs that aren't among those timed here. For a metal complex that any cycle doses, a whole silane, H2, O2, O3 and N2O, that is only among the forms in which it lands from the gas. Free molecules and solids were relaxed in rev-vdW-DF2 too, in cells and meshes of their own, and each method has one cutoff for them and the slab. Atoms count as bonded within 1.22 times the sum of their covalent radii plus 0.1 Å, and hollows of different stacking aren't told apart.", "search": "The learned potential PET-MAD began 18 scans and 40 guesses with the bonds half made, and refined the lowest, which it also tried at 24 other places. Another learned potential climbed from 32 copies of the lowest tops. DFT tried 3 of the lowest paths, and a lower one may exist. Moves between sites and conformers are taken to be faster than the step. One calculator jumped between all these structures, which is the likely cause of any warning on its trajectory's energy.", "known_errors": ["Against 15 barriers of small molecules on Ru, Rh, Ir and NiAl, derived from measurements (three are those of functionals that match molecular beams, one of them RPBE), the mean absolute error was 0.41 eV (46% of the mean size) in rev-vdW-DF2, 0.50 (55%) in r²SCAN+rVV10, 0.35 (39%) in optB88-vdW and 0.16 (18%) in RPBE. On average rev-vdW-DF2 put the 7 from the gas 0.56 eV (77%) too low, the 5 splittings on the surface 0.29 eV (31%) too low and the 3 recombinations 0.28 eV (22%) too high. In rev-vdW-DF2, 29 differences between them of over 0.2 eV (0.87 on average) were 58% off, and 86% had the right sign. So rev-vdW-DF2 missed our pass mark (0.2 eV and 25%, with differences under 50% off and 85% right in sign). RPBE met it. Trends between faces are barely tested. No measured case had a halogen, a precursor or a large ligand, or was on Mo or a silicide.", "A random 162 steps were searched again on PET-MAD alone, about three times as hard and from another seed. In rev-vdW-DF2 its top was over 0.1 eV lower (about 14% of a typical barrier) in 24, and that much higher in 11. Only 10 of the lower ones were converged saddles that lead to the products, and those were at most 0.5 eV lower.", "As a test of the program alone, VASP made r²SCAN+rVV10 single points on the same structures for 1099 steps of smaller fragments without spin. Its barriers differed from our DFT code's by a mean 0.004 eV (0.6% of their mean size), and by at most 0.03."], "outcome": "The top is a saddle that was converged on DFT's forces, with a negative curvature along its mode. DFT relaxations from its two sides gave the structures before and after it. Those could stop at 0.05 eV/Å, so either may be a shelf and no true minimum.", "top_above_the_reactants_eV": {"rev-vdW-DF2": 0.29, "r²SCAN+rVV10": 0.29, "optB88-vdW": 0.28, "RPBE": 0.27, "range": "0.02 eV, 7% of their mean size (0.01 eV without RPBE)"}, "top_above_the_free_molecule_eV": {"rev-vdW-DF2": -2.69, "r²SCAN+rVV10": -2.55, "optB88-vdW": -2.72, "RPBE": -1.05, "range": "1.67 eV, 74% of their mean size (0.17 eV without RPBE)", "signs": "agree"}, "reaction_energy_eV": {"rev-vdW-DF2": -0.7, "r²SCAN+rVV10": -0.73, "optB88-vdW": -0.66, "RPBE": -0.72, "range": "0.07 eV, 10% of their mean size (0.07 eV without RPBE)", "signs": "agree"}, "rates": {"about": "By transition-state theory, at kT/h over the highest in free energy of the top and the two sides, with no tunnelling, diffusion or count of equivalent paths. Where two fragments meet, a constant is per site, and is to be multiplied by both coverages. The adsorbate's atoms vibrate harmonically on a rigid slab, with imaginary modes and those under 50 cm⁻¹ raised to that, which understates the entropy of what is loosely bound.", "°C": [200, 300, 400], "forward": {"rev-vdW-DF2_zero_point_change_to_the_top_eV": 0.0, "rev-vdW-DF2_prefactor_over_the_top_at_300_°C_per_s": "2.2e+12", "log10_rate_constant_per_s": {"rev-vdW-DF2": [9.2, 9.8, 10.2], "r²SCAN+rVV10": [9.2, 9.8, 10.2], "optB88-vdW": [9.4, 9.9, 10.3], "RPBE": [9.5, 10.0, 10.3], "range": [0.3, 0.2, 0.1], "range_without_RPBE": [0.2, 0.1, 0.1]}}, "backward": {"rev-vdW-DF2_zero_point_change_to_the_top_eV": 0.0, "rev-vdW-DF2_prefactor_over_the_top_at_300_°C_per_s": "1.3e+12", "log10_rate_constant_per_s": {"rev-vdW-DF2": [1.5, 3.4, 4.7], "r²SCAN+rVV10": [1.2, 3.1, 4.5], "optB88-vdW": [2.0, 3.8, 5.0], "RPBE": [1.6, 3.4, 4.7], "range": [0.8, 0.7, 0.5], "range_without_RPBE": [0.8, 0.7, 0.5]}}, "from_the_gas": {"about": "Of an ideal gas that is trapped at every collision, and then either leaves or takes this step, on 15 sites a nm².", "collisions_per_site_and_s_at_10_Pa": [3800.0, 3500.0, 3200.0], "log10_chance_per_collision": {"rev-vdW-DF2": [0.0, 0.0, 0.0], "r²SCAN+rVV10": [0.0, 0.0, 0.0], "optB88-vdW": [0.0, 0.0, 0.0], "RPBE": [0.0, 0.0, 0.0], "range": [0.0, 0.0, 0.0], "range_without_RPBE": [0.0, 0.0, 0.0]}}}, "in_rev-vdW-DF2": {"apart": {"SiBr2I2*": "Br to 1 Mo; Si to 1 Si; I to 1 Mo (×2)", "SiBr2I*": "Br to 1 Mo; Si to 1 Mo and 1 Si; I to 1 Mo", "I*": "I to 1 Mo"}, "along_the_path": {"before": {"eV_against_the_top_on_the_structures_mesh": -0.31, "parting_Si2–I4_Å": 2.75, "bonded": "Br to 1 Mo; Si to 1 Si; I to 1 Mo (×2)"}, "top": {"eV_against_the_top_on_the_structures_mesh": 0.0, "parting_Si2–I4_Å": 3.87, "bonded": "Br to 1 Mo; Si to 1 Si; I to 1 Mo and 1 Si; I to 1 Mo"}, "after": {"eV_against_the_top_on_the_structures_mesh": -0.04, "parting_Si2–I4_Å": 4.27, "bonded": "Br to 1 Mo; Si to 1 Si; I to 1 Mo and 1 Si; I to 1 Mo"}}, "at_the_top": {"bonds_to_the_slab_Å": {"Br1–Mo(s)": [2.74], "Si2–Si(s)": [2.48], "I4–Mo(s)": [2.86], "I4–Si(s)": [3.11], "I5–Mo(s)": [2.87]}, "own_bonds_Å": {"Br1–Si2": 2.4, "Si2–Br3": 2.27, "Si2–I5": 2.63}, "bader_charge_e": -0.75, "bader_charges_e": {"Br1": -0.54, "Si2": 1.13, "Br3": -0.6, "I4": -0.41, "I5": -0.33}, "work_function_eV": {"clean": 4.45, "with_it": 4.82}, "d_band_centre_of_the_bonded_atoms_when_clean_eV": -0.11, "largest_move_of_a_slab_atom_Å": 0.26, "wavenumbers_cm-1": "30i 23 29 36 45 61 74 83 100 108 112 128 263 291 396", "structure_Å": "Br1 0.00 0.00 2.69; Si2 -2.31 0.63 2.69; Br3 -2.44 1.43 4.81; I4 -3.89 4.16 2.63; I5 -3.96 -1.42 2.80; Mo(s) 0.03 0.29 -0.04; Si(s) -2.60 0.91 0.24; Si(s) -4.26 5.82 0.02; Mo(s) -3.45 3.34 -0.08; Mo(s) -4.27 -1.19 -0.05"}}, "run_times": ["a search for a fragment's poses with the learned potential PET-MAD (89 atoms): 771 s on 16 vCPUs (Intel Xeon).", "a search for a step's saddles with the learned potential PET-MAD (89 atoms): 1,146 s on 16 vCPUs (AMD EPYC).", "rev-vdW-DF2 search for a saddle and its ends in our DFT code, with the learned potential PET-MAD choosing the steps, 2 runs (89 atoms): 728 to 2,253 s each on 16 vCPUs (AMD EPYC, Intel Xeon).", "rev-vdW-DF2 relaxation of a slab in our DFT code (84 atoms): 23 s on 16 vCPUs (AMD EPYC).", "rev-vdW-DF2 single point on a slab in our DFT code, with a search for lower electronic states, 3 runs (84 to 89 atoms): 23 to 313 s each on 16 vCPUs (AMD EPYC).", "r²SCAN+rVV10 single point on a slab in our DFT code, with a search for lower electronic states, 2 runs (84 to 89 atoms): 89 to 182 s each on 16 vCPUs (AMD EPYC).", "optB88-vdW single point on a slab in our DFT code, with a search for lower electronic states, 2 runs (84 to 89 atoms): 34 to 62 s each on 16 vCPUs (AMD EPYC, Intel Xeon).", "RPBE single point on a slab in our DFT code, with a search for lower electronic states, 2 runs (84 to 89 atoms): 37 to 65 s each on 16 vCPUs (AMD EPYC, Intel Xeon).", "searches for saddles and their ends with a learned potential, and not DFT (89 atoms): 7 s on one shared H100.", "rev-vdW-DF2 force constants of an adsorbate by finite differences in our DFT code (89 atoms): 430 s on 16 vCPUs (AMD EPYC)."]}